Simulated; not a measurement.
{"formula": "SrB4S7", "space_group": "Pmn2_1", "property": "surface energy and band edges", "of": {"face": "(1 1 0)", "termination": "S, with Sr at 0.10 Å beneath it as cut"}, "method": {"name": "r²SCAN on a slab, with HSE06 for the band edges that are marked so", "program": "dft", "known_error": "In our tests on ten faces, ionisation energies were on average 0.4 eV off in HSE06 and 0.8 in r²SCAN, and up to 1.1 and 1.7 too low (MgO), and seven faces' affinities 0.3 and 0.4 eV off on average, and up to 0.9 and 1.2; the surface energy is untested."}, "notes": ["The band edges are the crystal's own, and leave out the face's states in the gap.", "The cut breaks 13.1 Sr–S (3.23 to 3.46 Å) and 5.2 B–S (1.91 to 1.95 Å) bonds per nm², for the two new faces together.", "The slab is bare and stoichiometric. A learned potential (PET-OMat) chose its cut and starting positions, from which r²SCAN relaxed it, with its middle held. A reconstruction may have been missed.", "The remaining notes are on the crystal's structure and ground state.", "The gap in r²SCAN is typically 20 to 30% too narrow, by our tests."], "values": {"surface_energy_J_per_m2": 0.47, "ionisation_energy_eV": 5.69, "electron_affinity_eV": 2.47, "ionisation_energy_hse06_eV": 6.13, "electron_affinity_hse06_eV": 2.26, "gap_at_face_eV": 2.15, "filled_surface_states_above_valence_top_eV": 0.44, "empty_surface_states_below_conduction_bottom_eV": 0.63, "tensile_surface_stress_averaged_over_directions_N_per_m": 0.0, "outer_atoms_move_out_from_slab_middle_A": {"S": 0.15}}, "structure": {"cell": {"a": 13.227, "b": 5.511, "c": 5.321}, "sites": [["Sr", "2a", 0, 0.1918, 0], ["B", "4b", 0.1232, 0.6716, 0.4073], ["B", "4b", 0.248, 0.1755, 0.4263], ["S", "2a", 0, 0.8172, 0.5263], ["S", "4b", 0.1252, 0.337, 0.5013], ["S", "4b", 0.1259, 0.7137, 0.0487], ["S", "4b", 0.2392, 0.8418, 0.549]], "relaxed_in": "r²SCAN", "starting_structure": "a calculated one from the Alexandria database", "slab": {"atoms": 96, "thickness_A": 20.3, "surface_cell": {"a": 5.32, "b": 14.33, "gamma": 90.0}}}, "ground_state": {"method": "r²SCAN", "program": "dft", "energy_above_hull_meV_per_atom": 15, "magnetic_order": "none"}, "notes_on_the_results": {"notes": ["Another cut of this face gives 0.48 J/m²."]}, "run_times": {"this_property": ["The learned potential PET-OMat, first guess at the structure, which DFT may not use (24 atoms): 8 s on 4 vCPUs (AMD EPYC).", "The learned potential PET-OMat, screening and relaxations of candidate slabs, 4 runs: from 61 s (at most 128 atoms, 1 face) to 7.5 min (at most 128 atoms, 14 faces) on 16 vCPUs (AMD EPYC), summing to 12 min.", "r²SCAN relaxation in a fixed cell, 8 runs (cell with vacuum): from 15 s (24 atoms, 12 k-points, 6 steps) to 86 s (96 atoms, 8 k-points, 7 steps) on 16 vCPUs, summing to 7.0 min.", "r²SCAN single point, 11 runs (cell with vacuum): from 7 s (24 atoms, 16 k-points) to 58 s (72 atoms, 8 k-points) on 16 vCPUs, summing to 4.5 min.", "r²SCAN single point, 5 runs: from 16 s (24 atoms, 9 k-points, cell with vacuum) to 27 s (48 atoms, 3 k-points, cell with vacuum) on 4 vCPUs (AMD EPYC), summing to 99 s.", "r²SCAN single point with band energies, 4 runs (cell with vacuum): from 63 s (48 atoms, 16 k-points, bands at 38 k-points) to 2.8 min (96 atoms, 8 k-points, bands at 18 k-points) on 16 vCPUs (AMD EPYC), summing to 6.7 min.", "r²SCAN single point with band energies (24 atoms, 18 k-points, bands at 1 k-point): 15 s on 4 vCPUs (Intel Xeon).", "HSE06 single point with band energies (24 atoms, 18 k-points, bands at 6 k-points): 25 s on 16 vCPUs (AMD EPYC).", "HSE06 single point, 4 runs (cell with vacuum): from 24 s (24 atoms, 9 k-points) to 75 s (72 atoms, 3 k-points) on 16 vCPUs (AMD EPYC), summing to 3.6 min.", "Together these used 9.3 vCPU-hours.", "These runs were for 4 cuts of its faces together."]}}